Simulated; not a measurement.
{"material": "amorphous SiO₂/largely crystalline HfO₂ with an oxide layer of Sc, at 3.6×10¹⁴ cations/cm²", "family": "thinner and thicker dipole layers between amorphous silica and largely crystalline hafnia", "design": {"dopant": "Sc", "codopant": null, "share": 50, "cations": 4}, "added_cations_1e14_per_cm2": {"Sc": 3.63}, "method": "Learned potentials made this structure. NEP89 quenched the two films, and PET-MAD relaxed them, and then, with every mass set to 25 u, melted the middle of the stack at 5000 K, held it at 3200 K for 4.5 ps, cooled it to 1400 K in 9 ps and then to 100 K, and relaxed it. r²SCAN at 500 eV (PAW, Γ point, dipole correction) then relaxed it for up to 12 steps, towards 0.12 eV/Å. Atoms tagged 0 stayed where the potentials put them, and those tagged 2 moved as one body. The undoped stacks' and crystalline oxides' values were calculated beforehand in the DFT code, with the same PAW files. A threshold shift is the vacuum step of a blank, which is the same stack with a layer of HfO₂, less this stack's. The blank's layer has as many cations as this one. What HSE06 adds to the blank is taken from a blank with eight. No cell was tested for whether bonds still join the silica to the hafnia.", "check_against_measurements": "At this dose the method failed its check. With La, Al and Y, mean shifts from the blank were 0.165 V off, where predicting no shift gives 0.166, though the three came out in the measured order. From the stack with no layer, which wasn't the check's zero, they were 0.05 V off. The measured values were interpolated or scaled from other doses, and the other elements and quantities are unchecked at this one. Measured with Sc alone, in other stacks: −0.05 V for a whole film of its oxide, with fixed charge taken out (Adachi et al., ECS Transactions 11(4), 157, 2007).", "limits": "There is no silicon channel, gate metal or fixed charge, and the layer was put at the interface by hand. The potentials have no explicit long-range electrostatics. PET-MAD's energies favour large dipoles more than r²SCAN's do, so it probably exaggerates differences between layers. The slab's free faces can set its gap. The melt's height is fixed by an assumed volume for each oxide, which the added thickness mostly repeats.", "note": "This is one small glass. Its step scatters from glass to glass by 0.6 to 1.2 V, depending on the layer, so only the mean of many is a prediction. A state's shares are as the DFT code divides it among the atoms, and another division would give other shares.", "zero_of_the_shifts": "The blank only adds HfO₂ to HfO₂, which should shift nothing, yet its vacuum step lies 0.21 ± 0.05 V from that of the stack with no layer, for an unknown cause. So the zero of these shifts is unsure by about that much, and those from the blank were mostly more negative than the measured ones. This layer's mean shift is negative from the blank and positive from the stack with no layer, so the calculation doesn't show which way it moves a threshold.", "threshold_shift_of_all_cells_V": {"mean": -0.007, "standard_error": 0.067, "cells": 128, "mean_from_the_stack_with_no_layer": 0.206}, "r2SCAN": {"vacuum_step_hafnia_less_silica_eV": -0.864, "slab_gap_eV": 4.049, "highest_filled_state_shares": {"O": 0.95, "Si": 0.0, "Hf": 0.04, "Sc": 0.01}, "lowest_empty_state_shares": {"O": 0.39, "Si": 0.0, "Hf": 0.6, "Sc": 0.01}, "threshold_shift_V": 0.351, "largest_force_left_eV_per_angstrom": 0.066, "dopants": {"Sc": {"effective_coordination_number": 4.51, "oxygen_bond_angstrom": 2.057, "share_of_its_oxygens_on_Si": 0.07, "share_of_its_oxygens_on_Hf": 0.87}}, "Si_O_Si_bridges": 45, "oxygens_on_one_Si": 6, "O_O_bonds": 0}, "structure_from_the_learned_potentials": {"cell_angstrom": [10.5, 10.5, 28.0], "elements": "O O O Si O O Si O O Si Si Si O O Si Si O Si O Si O Si Si Si O O Si O Si O O O Si Si O O Si O O Si O O Si O O O O O O O O O O Si O Si Si O O Si O O O O O O O O Si O O O O Hf Hf O O O O O O O O Hf Hf O O Hf O O O Hf O O O O Hf Hf O O O O Hf O Hf O O O Hf O Hf Hf O O O O O Hf Hf Hf O O O Hf Hf O O Hf O Hf O O O Hf O Hf O O O O Hf O Hf O Sc Sc O O O O Sc Sc O O", "tags": "0110111100111100010000100000110111010111101111010000110011100111100010102121122122212112121111111122221112222122121112211221221112222211211222111111111111", "positions_angstrom": [[9.99, 1.163, 5.496], [6.649, 1.178, 11.097], [5.501, 5.214, 15.351], [6.334, 0.602, 7.286], [10.191, 8.266, 9.451], [7.503, 5.449, 12.482], [8.332, 4.158, 11.988], [0.342, 9.312, 11.668], [8.33, 4.993, 7.988], [7.31, 4.896, 9.252], [10.428, 1.722, 9.379], [4.128, 8.724, 9.877], [8.293, 9.622, 10.744], [0.333, 2.887, 10.367], [10.016, 8.405, 7.876], [2.273, 7.023, 7.106], [2.165, 5.665, 6.208], [7.524, 6.77, 11.563], [5.89, 4.426, 8.572], [10.462, 2.546, 6.285], [2.137, 4.033, 8.277], [7.879, 7.685, 6.062], [3.544, 3.615, 11.805], [8.198, 4.75, 6.372], [9.816, 9.944, 7.376], [5.176, 10.099, 6.734], [4.969, 8.501, 6.956], [7.59, 0.715, 6.267], [5.025, 0.914, 11.366], [7.16, 6.336, 10.024], [8.616, 7.689, 7.5], [4.168, 2.251, 11.128], [0.702, 4.077, 11.349], [9.585, 8.656, 10.886], [2.608, 6.528, 8.631], [7.909, 3.916, 10.414], [9.007, 10.452, 6.05], [1.97, 3.575, 12.222], [3.603, 4.658, 10.515], [7.686, 0.433, 10.048], [2.544, 9.115, 9.924], [3.49, 7.952, 6.511], [4.233, 5.168, 14.324], [9.024, 7.371, 11.662], [8.888, 1.412, 9.721], [4.449, 6.311, 13.209], [8.546, 9.016, 5.299], [9.907, 4.461, 12.198], [6.987, 0.029, 8.651], [0.841, 7.789, 7.155], [8.214, 6.169, 5.529], [1.482, 3.083, 5.924], [4.312, 7.509, 10.907], [4.885, 7.59, 12.411], [6.249, 7.796, 6.218], [5.566, 3.624, 7.173], [2.435, 5.145, 9.463], [6.491, 7.796, 12.237], [0.904, 0.489, 9.702], [2.477, 4.132, 6.692], [10.492, 2.224, 7.868], [7.943, 2.978, 12.966], [10.38, 9.458, 15.187], [4.765, 10.13, 10.452], [4.308, 3.871, 13.231], [5.664, 2.043, 7.486], [4.088, 3.887, 6.545], [4.992, 8.235, 8.544], [1.603, 10.089, 10.869], [6.736, 4.058, 6.125], [1.132, 5.332, 10.413], [9.41, 3.754, 5.942], [3.578, 0.361, 20.687], [8.964, 0.303, 18.605], [2.166, 5.618, 21.172], [0.828, 1.759, 14.935], [5.542, 4.084, 17.872], [8.786, 2.12, 22.652], [8.788, 9.115, 22.653], [10.307, 5.618, 19.018], [1.051, 0.369, 20.887], [6.302, 3.87, 20.887], [0.729, 9.119, 22.699], [6.657, 5.587, 16.973], [10.082, 0.368, 22.279], [8.099, 0.07, 13.864], [2.676, 9.928, 15.1], [2.167, 9.118, 21.173], [5.127, 0.772, 13.007], [8.787, 5.62, 22.654], [1.798, 0.419, 17.283], [9.26, 4.014, 18.479], [0.173, 4.176, 16.909], [6.067, 9.165, 15.547], [7.865, 3.833, 16.896], [2.365, 2.176, 19.129], [3.67, 7.572, 18.528], [6.519, 2.285, 17.301], [8.83, 7.363, 20.695], [3.537, 9.116, 22.645], [8.83, 0.364, 20.696], [0.728, 2.119, 22.7], [1.074, 2.287, 16.771], [7.662, 9.106, 19.096], [1.716, 5.605, 16.768], [6.303, 0.371, 20.887], [3.577, 3.865, 20.689], [1.049, 3.868, 20.884], [4.83, 7.368, 22.274], [2.675, 7.518, 16.85], [7.418, 9.119, 21.18], [2.165, 2.119, 21.172], [2.32, 9.051, 19.11], [5.976, 2.118, 22.7], [2.802, 5.573, 18.686], [5.987, 1.65, 15.417], [7.583, 2.032, 19.023], [4.83, 0.367, 22.273], [10.082, 3.868, 22.278], [6.916, 1.534, 13.681], [2.659, 3.566, 16.909], [1.052, 7.368, 20.886], [6.303, 7.37, 20.889], [3.729, 3.628, 18.56], [4.83, 3.868, 22.273], [5.977, 5.618, 22.701], [4.637, 9.416, 18.128], [4.561, 10.039, 14.632], [10.057, 1.996, 18.179], [7.417, 2.119, 21.179], [3.535, 2.116, 22.643], [3.537, 5.62, 22.644], [0.73, 5.617, 22.699], [10.082, 7.367, 22.278], [2.229, 0.311, 12.149], [9.304, 7.255, 18.433], [3.579, 7.364, 20.688], [4.722, 1.734, 18.111], [10.114, 9.213, 18.181], [8.827, 3.867, 20.696], [7.417, 5.619, 21.181], [5.976, 9.12, 22.7], [3.27, 0.349, 18.599], [5.464, 6.955, 17.876], [1.161, 0.11, 13.97], [8.39, 9.444, 15.387], [2.801, 5.389, 15.066], [7.784, 5.616, 18.848], [4.3, 8.846, 13.178], [0.21, 7.026, 16.892], [6.419, 8.786, 17.524], [1.131, 8.936, 16.718], [7.802, 0.23, 16.954], [7.912, 7.403, 16.815]]}, "structure_after_r2SCAN": {"cell_angstrom": [10.5, 10.5, 28.0], "elements": "O O O Si O O Si O O Si Si Si O O Si Si O Si O Si O Si Si Si O O Si O Si O O O Si Si O O Si O O Si O O Si O O O O O O O O O O Si O Si Si O O Si O O O O O O O O Si O O O O Hf Hf O O O O O O O O Hf Hf O O Hf O O O Hf O O O O Hf Hf O O O O Hf O Hf O O O Hf O Hf Hf O O O O O Hf Hf Hf O O O Hf Hf O O Hf O Hf O O O Hf O Hf O O O O Hf O Hf O Sc Sc O O O O Sc Sc O O", "tags": "0110111100111100010000100000110111010111101111010000110011100111100010102121122122212112121111111122221112222122121112211221221112222211211222111111111111", "positions_angstrom": [[9.99, 1.163, 5.496], [6.628, 1.081, 11.114], [5.575, 4.802, 15.126], [6.334, 0.602, 7.286], [10.201, 8.214, 9.446], [7.548, 5.429, 12.493], [8.353, 4.122, 11.994], [0.403, 9.264, 11.634], [8.33, 4.993, 7.988], [7.31, 4.896, 9.252], [10.403, 1.719, 9.373], [4.1, 8.634, 9.854], [8.34, 9.6, 10.689], [0.332, 2.886, 10.338], [10.016, 8.405, 7.876], [2.273, 7.023, 7.106], [2.165, 5.665, 6.208], [7.537, 6.74, 11.558], [5.89, 4.426, 8.572], [10.462, 2.546, 6.285], [2.137, 4.033, 8.277], [7.879, 7.685, 6.062], [3.571, 3.477, 11.631], [8.198, 4.75, 6.372], [9.816, 9.944, 7.376], [5.176, 10.099, 6.734], [4.969, 8.501, 6.956], [7.59, 0.715, 6.267], [4.944, 0.785, 11.326], [7.189, 6.333, 10.014], [8.616, 7.689, 7.5], [4.14, 2.112, 10.921], [0.731, 4.048, 11.34], [9.611, 8.627, 10.881], [2.608, 6.528, 8.631], [7.9, 3.913, 10.418], [9.007, 10.452, 6.05], [2.023, 3.493, 12.137], [3.635, 4.587, 10.416], [7.696, 0.408, 10.035], [2.532, 9.076, 9.792], [3.49, 7.952, 6.511], [4.314, 4.885, 14.118], [9.025, 7.378, 11.697], [8.86, 1.439, 9.73], [4.511, 6.16, 13.148], [8.546, 9.016, 5.299], [9.935, 4.421, 12.197], [6.987, 0.029, 8.651], [0.841, 7.789, 7.155], [8.214, 6.169, 5.529], [1.482, 3.083, 5.924], [4.232, 7.39, 10.857], [4.855, 7.472, 12.351], [6.249, 7.796, 6.218], [5.566, 3.624, 7.173], [2.44, 5.139, 9.449], [6.455, 7.746, 12.158], [0.848, 0.455, 9.672], [2.477, 4.132, 6.692], [10.492, 2.224, 7.868], [7.969, 2.91, 12.939], [10.514, 8.981, 14.889], [4.797, 9.996, 10.418], [4.453, 3.674, 12.974], [5.664, 2.043, 7.486], [4.088, 3.887, 6.545], [4.992, 8.235, 8.544], [1.628, 10.043, 10.766], [6.736, 4.058, 6.125], [1.16, 5.324, 10.428], [9.41, 3.754, 5.942], [3.693, -0.211, 20.342], [9.102, -0.258, 18.28], [2.28, 5.046, 20.826], [0.811, 1.308, 14.719], [5.654, 3.548, 17.599], [8.901, 1.547, 22.306], [8.903, 8.543, 22.307], [10.43, 5.075, 18.68], [1.165, -0.204, 20.541], [6.416, 3.298, 20.542], [0.844, 8.547, 22.353], [6.784, 5.068, 16.71], [10.197, -0.204, 21.934], [8.262, -0.108, 13.529], [2.875, 9.735, 15.015], [2.282, 8.546, 20.827], [5.091, 0.639, 12.934], [8.902, 5.048, 22.309], [1.72, -0.137, 17.109], [9.364, 3.472, 18.173], [0.247, 3.63, 16.611], [6.314, 8.715, 15.159], [7.964, 3.292, 16.587], [2.462, 1.634, 18.776], [3.78, 7.023, 18.168], [6.619, 1.781, 17.041], [8.945, 6.79, 20.349], [3.651, 8.544, 22.3], [8.945, -0.208, 20.35], [0.843, 1.547, 22.354], [1.161, 1.773, 16.546], [7.747, 8.573, 18.741], [1.759, 5.082, 16.491], [6.417, -0.202, 20.541], [3.692, 3.293, 20.343], [1.164, 3.296, 20.538], [4.945, 6.796, 21.928], [2.738, 6.982, 16.533], [7.533, 8.547, 20.834], [2.28, 1.547, 20.826], [2.468, 8.489, 18.777], [6.091, 1.546, 22.355], [2.901, 5.038, 18.356], [6.088, 1.128, 15.163], [7.664, 1.437, 18.707], [4.944, -0.205, 21.927], [10.197, 3.296, 21.932], [7.019, 1.304, 13.39], [2.751, 3.049, 16.571], [1.166, 6.795, 20.54], [6.418, 6.798, 20.543], [3.82, 3.085, 18.216], [4.945, 3.296, 21.927], [6.092, 5.046, 22.355], [4.691, 8.903, 17.564], [4.762, 9.837, 14.586], [10.139, 1.489, 17.952], [7.532, 1.547, 20.833], [3.65, 1.544, 22.297], [3.652, 5.047, 22.298], [0.845, 5.045, 22.353], [10.197, 6.795, 21.932], [2.37, 0.209, 12.0], [9.389, 6.707, 18.125], [3.694, 6.792, 20.342], [4.791, 1.197, 17.746], [10.235, 8.626, 17.96], [8.942, 3.294, 20.35], [7.532, 5.047, 20.835], [6.091, 8.548, 22.354], [3.346, -0.211, 18.238], [5.596, 6.451, 17.598], [1.333, -0.284, 13.802], [8.492, 9.106, 14.945], [2.853, 4.951, 14.799], [7.885, 5.048, 18.57], [4.262, 8.73, 13.082], [0.268, 6.501, 16.565], [6.552, 8.249, 17.138], [1.189, 8.395, 16.455], [7.996, -0.293, 16.606], [8.005, 6.804, 16.534]]}, "run_times": ["melt and quench of 2 cells with the learned potential PET-MAD, 64 runs (154 atoms): 1,883 to 4,346 s each on 4 vCPUs (AMD EPYC, Intel Xeon).", "r²SCAN relaxation, 128 runs (154 atoms): 101 to 874 s each on 16 vCPUs (AMD EPYC, Intel Xeon).", "HSE06 single point, 4 runs (154 atoms): 328 to 434 s each on 16 vCPUs (AMD EPYC)."]}